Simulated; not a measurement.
{"fragment": "Al(Me-amd)Cl2", "formula": "AlC4H9N2Cl2", "abbreviations": {"Me-amd": "N,N'-dimethylacetamidinate, C4H9N2"}, "face": "Ni₂Al₃(10-11)", "about": "Part of a network of reactions for the thermal atomic layer deposition of Ni2Al3 on itself. The slab was cut from the crystal at rev-vdW-DF2's lattice (a = 4.023, c = 4.895 Å), and is 8.5 Å thick, with its lowest 56% of atoms held and Al outermost. In rev-vdW-DF2 it had the lowest surface energy of 27 endings of 9 low-index faces that aren't polar, each in its smallest cell, at chemical potentials midway between those of the film's equilibria with its two neighbouring solids. In rev-vdW-DF2's tests of this slab with Cl, CO and an adatom, a finer k-mesh than the energies' moved an energy of adsorption by up to 0.01 eV (0.9%), a wider cell (where the site was the same) by 0.01 eV (0.9%), and more held layers by 0.04 eV (2.9%), where the percentages are of those energies' mean size.", "method": "Plane-wave PAW DFT. rev-vdW-DF2 made the structures and vibrations, from starts that learned potentials proposed, and r²SCAN+rVV10, optB88-vdW and RPBE are single points on those structures. optB88-vdW is close kin to rev-vdW-DF2, so their agreement shows little, and RPBE has no dispersion, so it binds large fragments too weakly. A star marks what is adsorbed. Each fragment is alone in its cell on a clean face, where a film that grows is crowded and rough. Energies are electronic, with no zero-point energy unless they say so. The slab is Al60Ni30, with its lowest 50 atoms held, in a cell of 1.21 nm² by 27.5 Å, with a dipole correction. Its k-mesh is 2×2 shifted for structures and 3×3 for energies, which are extrapolated from a Gaussian smearing of 0.2 eV. Each energy had a search for lower electronic states. rev-vdW-DF2's also tested for a magnet, and the other methods have spin only where it found one. Free molecules and solids were relaxed in rev-vdW-DF2 too, in cells and meshes of their own, and each method has one cutoff for them and the slab. Atoms count as bonded within 1.22 times the sum of their covalent radii plus 0.1 Å, and hollows of different stacking aren't told apart. Wavenumbers are with the slab held still, so by the reduced mass the stretch of a bond to one of its atoms is too low, by up to about half where that atom is much the lighter.", "search": "The learned potential PET-MAD relaxed 112 starts, which were made by docking it at random sites. It then tried 96 changes to the lowest. Another learned potential relaxed 144 more starts. DFT relaxed 6 of the proposed structures. Its state came from none of those searches' starts, but from a second search or a saddle's descent.", "known_errors": ["Against 9 binding energies of H, O and small molecules on Ru, Rh and Ir, derived from measurements, the mean absolute error was 0.33 eV (29% of the mean size) in rev-vdW-DF2, 0.49 (43%) in r²SCAN+rVV10, 0.33 (29%) in optB88-vdW and 0.29 (25%) in RPBE. In rev-vdW-DF2, all of them were too strong. RPBE's error is mostly that of NH₃ and two alkanes, which it binds too weakly or not at all. In rev-vdW-DF2, 7 differences between them of over 0.2 eV (0.61 on average) were 25% off, and 100% had the right sign. So rev-vdW-DF2 missed our pass mark (0.2 eV and 25%, with differences under 50% off and 85% right in sign). Trends between faces are barely tested. No measured case had a halogen, a precursor or a large ligand, or was on Mo or a compound.", "In all 26 whole reactions that were checked against tabulated enthalpies (of metal halides, carbonyls and RuO₄), all four methods put the way from the gaseous precursor to the film too far uphill, by a mean 1.6 to 1.9 eV a molecule (47% to 57% of the mean size). Their spread doesn't show this error, and how it's shared among the steps is unknown.", "A random 75 early fragments were searched again, about three times as hard and from another seed. In rev-vdW-DF2 that found a state over 0.1 eV lower (3% of a mean formation energy) in 6 of them, by at most 0.8 eV. The larger ones among them had had about 50 to 65 starts on PET-MAD, where later ones have 112."], "first_starts_that_became_something_else_on_PET-MAD": {"Al(Me-amd)Cl* + Cl*": 24}, "adsorption_energy_eV": {"reaction": "Al(Me-amd)Cl2(g) → Al(Me-amd)Cl2*", "rev-vdW-DF2": -2.71, "r²SCAN+rVV10": -2.88, "optB88-vdW": -2.84, "RPBE": -0.77, "range": "2.11 eV, 92% of their mean size (0.17 eV without RPBE)", "signs": "agree"}, "formation_energy_eV": {"reaction": "Al(solid) + 4 CH4(g) + 2 NH3(g) + 2 HCl(g) → Al(Me-amd)Cl2* + 7.5 H2(g)", "rev-vdW-DF2": -1.77, "r²SCAN+rVV10": -1.48, "optB88-vdW": -2.25, "RPBE": 1.24, "range": "3.49 eV, 207% of their mean size (0.77 eV without RPBE)", "signs": "differ, but only by RPBE's"}, "desorption": {"about": "Whole, by detailed balance with an ideal gas, assuming that every collision sticks with no barrier, on 15 sites a nm². It may react sooner. The adsorbate's atoms vibrate harmonically on a rigid slab, with imaginary modes and those under 50 cm⁻¹ raised to that, which understates the entropy of what is loosely bound.", "°C": [200, 300, 400], "rev-vdW-DF2_zero_point_change_on_adsorbing_eV": 0.01, "free_energy_of_adsorption_at_10_Pa_eV": {"rev-vdW-DF2": [-1.0, -0.64, -0.29], "r²SCAN+rVV10": [-1.16, -0.8, -0.45], "optB88-vdW": [-1.13, -0.77, -0.42]}, "log10_rate_constant_per_s": {"rev-vdW-DF2": [-6.9, -1.9, 1.6], "r²SCAN+rVV10": [-8.6, -3.3, 0.3], "optB88-vdW": [-8.3, -3.0, 0.6], "range": [1.7, 1.4, 1.3]}, "unbound_at_this_structure_or_too_weakly_bound_for_a_rate_in": ["RPBE"]}, "in_rev-vdW-DF2": {"bonded": "Al to 2 Al; N to 1 Al; C to 1 Al; N to 2 Al; Cl to 1 Al", "bonds_to_the_slab_Å": {"Al1–Al(s)": [2.53, 2.96], "N6–Al(s)": [2.01], "C7–Al(s)": [2.1], "N12–Al(s)": [2.01, 2.02], "Cl18–Al(s)": [2.38]}, "own_bonds_Å": {"Al1–N6": 2.0, "C2–N6": 1.49, "N6–C7": 1.51, "C7–C8": 1.53, "C7–N12": 1.52, "N12–C13": 1.5, "Al1–Cl17": 2.15, "Al1–Cl18": 2.34}, "bader_charge_e": -2.84, "bader_charges_e": {"Al1": 1.3, "C2": 0.28, "N6": -1.48, "C7": -0.05, "C8": 0.0, "N12": -1.49, "C13": 0.26, "Cl17": -0.82, "Cl18": -0.88}, "work_function_eV": {"clean": 3.87, "with_it": 4.17}, "largest_move_of_a_slab_atom_Å": 0.26, "wavenumbers_cm-1": "50 70 92 122 140 155 173 189 198 207 223 252 254 278 285 305 324 342 347 376 436 492 531 565 689 747 765 946 962 1031 1053 1061 1091 1099 1124 1155 1354 1382 1394 1421 1426 1432 1443 1446 1460 2900 2921 2926 2970 2973 2982 3000 3024 3042", "poses_and_their_eV_above_it_on_the_structures_mesh": [["Al to 2 Al; N to 1 Al; C to 1 Al; N to 2 Al; Cl to 1 Al", 0.0], ["N to 1 Al (×2); C to 1 Al", 0.32], ["N to 1 Al (×2); C to 1 Al; Cl to 1 Al", 0.44], ["Al to 3 Al; N to 1 Al; C to 1 Al; N to 2 Al; Cl to 1 Al", 0.49], ["Al to 2 Al; N to 1 Al (×2); Cl to 1 Al", 0.55], ["Al to 4 Al and 1 Ni; N to 1 Al; C to 1 Al; N to 2 Al; Cl to 1 Al", 0.66]], "structure_Å": "Al1 0.00 0.00 2.36; C2 2.26 1.63 2.84; H3 1.42 2.33 2.93; H4 3.11 2.20 2.43; H5 2.51 1.27 3.85; N6 1.88 0.51 1.93; C7 2.95 -0.55 1.75; C8 3.11 -1.44 2.98; H9 2.20 -2.02 3.17; H10 3.33 -0.87 3.90; H11 3.93 -2.16 2.82; N12 4.29 0.08 1.38; C13 5.20 0.39 2.53; H14 6.09 0.90 2.14; H15 5.54 -0.53 3.04; H16 4.73 1.04 3.28; Cl17 -0.44 0.56 4.39; Cl18 -0.22 -2.33 2.45; Al(s) 1.49 1.08 0.04; Al(s) -1.14 0.39 0.13; Al(s) 2.40 -1.64 0.04; Al(s) 5.22 -1.08 0.02; Al(s) 4.36 1.51 -0.02; Al(s) -0.47 -2.54 0.09"}, "run_times": ["a search for a fragment's poses with the learned potential PET-MAD (108 atoms): 1,344 s on 16 vCPUs (Intel Xeon).", "relaxations with a learned potential, and not DFT (108 atoms): 10 s on one shared H100.", "rev-vdW-DF2 relaxation of a slab, 7 runs (90 to 108 atoms): 31 to 497 s each on 16 vCPUs (AMD EPYC, Intel Xeon).", "rev-vdW-DF2 single point on a slab, with a search for lower electronic states, 3 runs (90 to 108 atoms): 22 to 587 s each on 16 vCPUs (AMD EPYC, Intel Xeon).", "r²SCAN+rVV10 single point on a slab, with a search for lower electronic states, 2 runs (90 to 108 atoms): 152 to 209 s each on 16 vCPUs (AMD EPYC, Intel Xeon).", "optB88-vdW single point on a slab, with a search for lower electronic states, 2 runs (90 to 108 atoms): 93 to 123 s each on 16 vCPUs (Intel Xeon).", "RPBE single point on a slab, with a search for lower electronic states, 2 runs (90 to 108 atoms): 54 to 205 s each on 16 vCPUs (Intel Xeon).", "rev-vdW-DF2 force constants of an adsorbate by finite differences in the DFT code, 3 runs (108 atoms): 582 to 845 s each on 16 vCPUs (AMD EPYC, Intel Xeon)."]}